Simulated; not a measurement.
{"formula": "Ca2ZnSnO5", "space_group": "Cmc2_1", "property": "phonon spectrum", "method": {"name": "harmonic phonons by finite displacements in r²SCAN", "program": "The DFT code for the forces and phonopy 4.13 for the interpolation, with our own scripts for the force constants and sums", "known_error": "In our tests of r²SCAN on insulators without moments, the highest optical frequency at Γ, without any longitudinal shift, was typically 1.3% from the measured one (91 crystals) and the entropy at 298 K 1.2% (62), with nine in ten within about 6 and 4%, but one soft polar mode was 30% too low."}, "notes": ["The force constants are from frozen waves at 12 distinct wavevectors, on a superlattice that is at least 16 Å across.", "The LO–TO splitting is from Born charges and ε∞ found by perturbation theory with r²SCAN.", "The optical frequencies at Γ are without the shift of the longitudinal modes.", "The sums over the modes are given whether or not the crystal survives to each temperature, and leave out anharmonicity and thermal expansion.", "An instability between the calculated wavevectors could be missed, as could a weak one to a uniform strain.", "The Debye temperature is that of a Debye spectrum with the same mean frequency, and can lie far from the usual one, which rests on the sound waves.", "The dispersion's lines are in the reciprocal axes of the conventional cell, and run from Γ up to the wave that doubles the primitive cell. A point with * is interpolated, which is least sure for the lowest branches, and can make a real mode imaginary. At ζ = 0 the longitudinal modes have their shift for that direction.", "Wavevectors q are in the reciprocal axes of the conventional cell. After ≡ comes the shortest equivalent one.", "The values leave out spin–orbit coupling.", "The remaining notes are on the crystal's structure and ground state.", "The gap in r²SCAN is typically 20 to 30% too narrow, by our tests."], "values": {"has_imaginary_modes": false, "highest_frequency_cm-1": 695, "optical_frequencies_at_gamma_cm-1": [42, 59, 91, 102, 109, 124, 129, 129, 137, 147, 153, 156, 163, 164, 170, 202, 218, 240, 245, 248, 252, 286, 290, 322, 330, 337, 342, 350, 351, 352, 353, 374, 386, 387, 391, 400, 405, 408, 450, 471, 486, 488, 510, 510, 538, 544, 569, 573, 573, 659, 664], "highest_longitudinal_frequency_at_gamma_cm-1": 694, "frequencies_at_zone_boundary_cm-1": {"q = (0, 0, 1/2)": [40, 40, 49, 49, 75, 75, 100, 100, 105, 105, 134, 134, 156, 156, 160, 160, 174, 174, 211, 211, 250, 250, 259, 259, 294, 294, 324, 324, 349, 349, 352, 352, 358, 358, 371, 371, 399, 399, 403, 403, 459, 459, 483, 483, 510, 510, 539, 539, 567, 567, 578, 578, 662, 662], "q = (1, 0, 0) ≡ (0, 1, 0)": [42, 69, 72, 80, 85, 93, 95, 105, 126, 126, 140, 144, 148, 150, 156, 164, 187, 195, 208, 219, 251, 251, 253, 253, 276, 280, 287, 303, 324, 344, 345, 350, 350, 364, 374, 386, 388, 394, 405, 406, 434, 463, 473, 487, 510, 510, 514, 522, 543, 554, 612, 633, 682, 695], "q = (1, 0, 1/2) ≡ (0, 1, 1/2)": [56, 56, 74, 74, 88, 88, 94, 94, 130, 130, 135, 135, 153, 153, 167, 167, 196, 196, 208, 208, 252, 252, 252, 252, 273, 273, 298, 298, 335, 335, 350, 350, 356, 356, 377, 377, 397, 397, 399, 399, 452, 452, 480, 480, 510, 510, 519, 519, 548, 548, 623, 623, 686, 686], "q = (1/2, 1/2, 0)": [91, 101, 120, 131, 135, 137, 148, 148, 160, 166, 175, 178, 205, 210, 211, 221, 240, 240, 259, 260, 268, 268, 290, 293, 304, 319, 327, 334, 335, 338, 345, 350, 378, 379, 385, 386, 409, 416, 417, 439, 441, 460, 468, 477, 486, 491, 503, 505, 574, 576, 592, 592, 638, 638], "q = (1/2, 1/2, 1/2)": [97, 97, 124, 124, 140, 140, 144, 144, 165, 165, 176, 176, 205, 205, 218, 218, 244, 244, 259, 259, 266, 266, 291, 291, 312, 312, 327, 327, 340, 340, 347, 347, 378, 378, 386, 386, 409, 409, 430, 430, 458, 458, 463, 463, 490, 490, 506, 506, 575, 575, 592, 592, 638, 638]}, "dispersion_cm-1": {"(ζ, 0, 0)": {"ζ = 0": [0, 0, 0, 42, 59, 91, 102, 109, 124, 129, 129, 138, 147, 153, 157, 163, 165, 170, 202, 218, 240, 245, 252, 274, 286, 290, 322, 330, 337, 342, 351, 352, 353, 363, 380, 386, 391, 400, 405, 408, 450, 471, 486, 488, 500, 510, 538, 544, 569, 573, 573, 605, 659, 664], "ζ = 1/2*": [91, 100, 124, 124, 135, 138, 146, 149, 165, 168, 172, 177, 204, 211, 211, 223, 241, 246, 248, 255, 271, 272, 289, 296, 306, 315, 326, 330, 339, 340, 346, 346, 379, 380, 385, 386, 411, 414, 418, 433, 441, 466, 470, 474, 485, 491, 500, 510, 574, 574, 592, 593, 638, 639], "ζ = 1": [42, 69, 72, 80, 85, 93, 95, 105, 126, 126, 140, 144, 148, 150, 156, 164, 187, 195, 208, 219, 251, 251, 253, 253, 276, 280, 287, 303, 324, 344, 345, 350, 350, 364, 374, 386, 388, 394, 405, 406, 434, 463, 473, 487, 510, 510, 514, 522, 543, 554, 612, 633, 682, 695]}, "(0, ζ, 0)": {"ζ = 0": [0, 0, 0, 42, 59, 91, 102, 109, 127, 129, 132, 137, 148, 153, 156, 163, 167, 170, 202, 219, 242, 245, 248, 252, 286, 290, 322, 334, 337, 342, 350, 351, 353, 373, 374, 387, 388, 391, 405, 408, 449, 471, 483, 486, 502, 510, 510, 538, 545, 570, 573, 631, 664, 694], "ζ = 1/2*": [38, 41, 55, 69, 83, 93, 100, 104, 111, 122, 128, 140, 151, 152, 160, 166, 179, 191, 201, 223, 232, 249, 253, 253, 273, 294, 307, 321, 334, 343, 343, 350, 352, 369, 374, 386, 387, 390, 405, 408, 447, 467, 472, 487, 509, 510, 510, 530, 541, 554, 603, 632, 673, 695], "ζ = 1": [42, 69, 72, 80, 85, 93, 95, 105, 126, 126, 140, 144, 148, 150, 156, 164, 187, 195, 208, 219, 251, 251, 253, 253, 276, 280, 287, 303, 324, 344, 345, 350, 350, 364, 374, 386, 388, 394, 405, 406, 434, 463, 473, 487, 510, 510, 514, 522, 543, 554, 612, 633, 682, 695]}, "(0, 0, ζ)": {"ζ = 0": [0, 0, 0, 43, 59, 92, 102, 109, 124, 129, 129, 137, 147, 153, 156, 163, 165, 170, 218, 222, 240, 248, 252, 267, 286, 296, 330, 335, 338, 342, 350, 352, 353, 359, 374, 386, 387, 400, 405, 407, 450, 469, 476, 488, 510, 510, 534, 544, 567, 569, 573, 581, 659, 665], "ζ = 1/4*": [21, 28, 28, 54, 62, 87, 103, 108, 108, 119, 131, 136, 151, 156, 157, 162, 171, 172, 212, 218, 248, 249, 251, 265, 289, 297, 327, 328, 345, 348, 350, 352, 354, 361, 367, 382, 392, 400, 404, 406, 453, 465, 479, 487, 510, 510, 535, 543, 567, 568, 575, 581, 660, 664], "ζ = 1/2": [40, 40, 49, 49, 75, 75, 100, 100, 105, 105, 134, 134, 156, 156, 160, 160, 174, 174, 211, 211, 250, 250, 259, 259, 294, 294, 324, 324, 349, 349, 352, 352, 358, 358, 371, 371, 399, 399, 403, 403, 459, 459, 483, 483, 510, 510, 539, 539, 567, 567, 578, 578, 662, 662]}}, "density_of_states": {"bin_width_cm-1": 40, "percent_of_modes": [0, 3, 7, 10, 9, 7, 8, 8, 8, 9, 6, 6, 6, 4, 5, 2, 3, 0]}, "mean_frequency_cm-1": 323, "mean_frequency_by_element_cm-1": {"Ca": 221, "Zn": 193, "Sn": 205, "O": 413}, "debye_temperature_of_the_mean_frequency_K": 620, "widest_gap_cm-1": 0, "zero_point_energy_meV_per_atom": 60.1, "vibrational_free_energy_meV_per_atom": {"50 K": 60, "100 K": 58, "200 K": 49, "298 K": 32, "600 K": -58, "1000 K": -234}, "vibrational_entropy_J_per_K_mol_atoms": {"50 K": 1.2, "100 K": 4.8, "200 K": 13.2, "298 K": 20.4, "600 K": 35.8, "1000 K": 48.1}, "isochoric_heat_capacity_J_per_K_mol_atoms": {"50 K": 2.8, "100 K": 8.2, "200 K": 16.2, "298 K": 20.0, "600 K": 23.5, "1000 K": 24.4}, "isochoric_specific_heat_at_298_K_J_per_g_K": 0.522, "mean_on_site_force_constant_N_per_m": {"Ca": 137, "Zn": 189, "Sn": 401, "O": 179}, "rms_displacement_along_one_axis_at_298_K_Å": {"Ca": 0.092, "Zn": 0.081, "Sn": 0.066, "O": 0.085}, "rms_displacement_along_one_axis_at_0_K_Å": {"Ca": 0.049, "Zn": 0.041, "Sn": 0.031, "O": 0.056}, "rms_displacement_by_axis_at_298_K_Å": {"Ca": {"a": 0.075, "b": 0.082, "c": 0.113}, "Zn": {"a": 0.075, "b": 0.079, "c": 0.089}, "Sn": {"a": 0.059, "b": 0.065, "c": 0.075}, "O": {"a": 0.079, "b": 0.08, "c": 0.097}}}, "structure": {"cell": {"a": 3.209, "b": 13.548, "c": 10.451}, "sites": [["Ca", "4a", 0, 0.1138, 0], ["Ca", "4a", 0, 0.1216, 0.4506], ["Zn", "4a", 0, 0.4904, 0.2413], ["Sn", "4a", 0, 0.228, 0.7044], ["O", "4a", 0, 0.0773, 0.681], ["O", "4a", 0, 0.2747, 0.3356], ["O", "4a", 0, 0.2796, 0.0681], ["O", "4a", 0, 0.3748, 0.6699], ["O", "4a", 0, 0.4977, 0.9277]], "relaxed_in": "r²SCAN", "starting_structure": "a calculated one from the Alexandria database"}, "ground_state": {"method": "r²SCAN", "program": "dft", "energy_above_hull_meV_per_atom": 79, "magnetic_order": "none"}, "notes_on_the_results": {"notes": ["The zone's boundary is listed only where a wave doubles the cell. The softest mode there has 38% of its kinetic energy on Sn, 24% on Ca, 22% on O and 16% on Zn, and moves the atoms mostly along a.", "The spectrum has no gap wider than 6 cm⁻¹."]}, "run_times": {"this_property": ["r²SCAN single point (18 atoms, 96 k-points): 28 s on 4 vCPUs (AMD EPYC).", "r²SCAN single point, 268 runs: from 9 s (18 atoms, 96 k-points) to 2.2 min (108 atoms, 16 k-points) on 16 vCPUs, summing to 2.9 h.", "r²SCAN DFPT permittivity and Born charges with their ground state (18 atoms, 80 k-points, further k-points of its own for the field's response): 36 s on 16 vCPUs (AMD EPYC).", "phonopy, phonon spectrum and thermal properties from given force constants (18 atoms): 12 s on 4 vCPUs (Intel Xeon).", "phonopy, phonon density of states from given force constants (18 atoms): 5 s on 4 vCPUs (Intel Xeon).", "phonopy, phonon dispersion from given force constants (18 atoms): 2 s on 4 vCPUs (Intel Xeon).", "Together these used 47 vCPU-hours."]}}